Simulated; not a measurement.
{"formula": "HgMnTe2", "space_group": "R3m", "property": "magnetocrystalline anisotropy and orbital moments", "method": {"name": "r²SCAN with spin–orbit coupling, in the projected form, by second variation, summed by tetrahedra", "program": "dft", "known_error": "On 20 ferromagnetic metals in our tests, given their measured structures and orders, it had the measured easy direction for 16 and the anisotropy constant within a factor of two for 10, but another order can reverse its sign. r²SCAN has no unique form for spins that can tilt. On 60 random magnets with small cells, in the DFT code but with smearing, older PAW data and coarser k-meshes, the spin–orbit part in its multicollinear form, which we trust less, differed from the projected form's by a median of 21%, and had the other sign for 6. In the projected form, second variation came within 10% of self-consistent runs for 56 of the 58 of those that had both."}, "notes": ["These values belong to the calculated collinear order, which may well not be the real one, and another order would have others.", "The anisotropy field is 2K/M, the magnetic hardness is √(K/μ₀M²), and the bound on the energy product is for a coercivity as large as that field.", "With so heavy an element, second variation can be a third off a self-consistent result.", "The anisotropy is for 0 K, and includes the dipolar energy. We haven't tested the orbital moments against measurements.", "An element's sites are numbered as they come in the structure.", "The remaining notes are on the crystal's structure and ground state.", "r²SCAN+rVV10 can give a metal moments that are too large, or that the real one lacks, and can choose the wrong order."], "caution": "The crystal's structure or ground state is in some doubt; see the notes after the results.", "structure": {"cell": {"a": 3.9, "c": 24.53}, "sites": [["Hg", "3a", 0, 0, 0], ["Mn", "3a", 0, 0, 0.1683], ["Te", "3a", 0, 0, 0.5636], ["Te", "3a", 0, 0, 0.7722]], "relaxed_in": "r²SCAN+rVV10", "starting_structure": "a calculated one from the Alexandria database"}, "values": {"anisotropy_constant_MJ_per_m3": 2.3, "anisotropy_energy_meV_per_magnetic_atom": 1.5, "easy_axis": "c", "direction_is_clear_of_the_k_point_error": true, "anisotropy_field_T": 17, "magnetic_hardness_parameter": 4.87, "bound_on_the_energy_product_kJ_per_m3": 24, "spin_magnetisation_T": 0.35, "orbital_moments_μB": {"spins along c": {"Hg": 0.003, "Mn": 0.061, "Te1": 0.039, "Te2": 0.041}, "spins along a": {"Hg": 0.006, "Mn": 0.052, "Te1": 0.033, "Te2": 0.035}}}, "ground_state": {"method": "r²SCAN+rVV10", "program": "dft", "energy_above_hull_meV_per_atom": 103, "magnetic_order": "ferromagnetic"}, "notes_on_the_results": {"notes": ["Spin–orbit coupling is added to the collinear state by second variation. In r²SCAN the spin moments within atomic spheres are Hg −0.08, Mn 3.71, Te1 −0.17, Te2 −0.18 μB.", "The easy axis is c. Spins at right angles to it, along a, cost 1.55 meV per magnetic atom more, so K = 2.30 MJ/m³, to within about 0.13 from the k-points and how they are summed.", "In meV per magnetic atom, the energy along a less that along c is made of +1.63 from spin–orbit coupling in second variation with smearing, −0.03 from removing the smearing and −0.06 from the dipolar fields between the atoms (without a sample's shape). Half the change in each element's spin–orbit energy is Hg −0.03, Mn +0.10, Te +1.80. That splits what two elements cause together equally between them, and would add up to the first part if second order were exact.", "Orbital moments are means over a site's atoms, projected on orthogonalised (Löwdin) atomic orbitals, in second variation, and positive where parallel to the atom's spin.", "The dipolar part is summed over the spin density of the run without spin–orbit coupling. It leaves out each atom's field on itself, taking an atom to be all the points that lie nearest to it.", "In its projected form, r²SCAN sees the spin density only along the direction that is being tested, so a tilt of the spins away from that direction has no exchange field.", "The finest k-mesh has 11,664 points. The directions' energies are summed on it by tetrahedra, which have no smearing but converge more slowly with the k-mesh. The density, the spin and orbital moments and the elements' shares have a Gaussian smearing of 0.1 eV. The PAW data and the cutoff, of 528 eV, are the defaults of the DFT code.", "The remaining notes are on the crystal's structure and ground state.", "The crystal's relaxation moved far from the starting structure.", "The crystal's strongest bonds, judged by their lengths, formed layers before its relaxation, and now form a three-dimensional network.", "Another structure of this formula, one built by analogy with a form of CdMnTe₂, in space group R3m too but with its atoms arranged differently, lies 80 meV per atom below the crystal."]}, "run_times": {"this_property": ["r²SCAN single point (4 atoms, 432 k-points, spin-polarised): 11 s on 4 vCPUs (Intel Xeon).", "NumPy and SciPy, dipolar sum over the spin density: 1 s on 4 vCPUs (Intel Xeon).", "r²SCAN single point with force-theorem magnetic anisotropy, continued from the converged state, 2 runs (4 atoms, 432 k-points, spin-polarised): 87 s (3,456-point k-mesh for the non-self-consistent bands) and 3.2 min (11,664-point k-mesh for the non-self-consistent bands) on 4 vCPUs (Intel Xeon).", "Together these used 20 vCPU-minutes."]}}